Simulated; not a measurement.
{"formula": "Bi2CuF11", "space_group": "P-1", "property": "band gap", "method": {"name": "HSE06, without phonons or spin–orbit coupling", "program": "dft", "known_error": "In our tests HSE06 left no gap in two magnets that are measured to have one of about 1 eV or more."}, "notes": ["The calculation keeps the crystal's symmetry, so it could miss a gap that needs orbitals or charges to order, or atoms to pair.", "The remaining notes are on the crystal's structure and ground state.", "Without a U, r²SCAN can turn an insulating oxide or halide with moments into a metal.", "r²SCAN can give a metal moments that are too large, or that the real one lacks, and can choose the wrong order."], "caution": "The crystal's structure or ground state is in some doubt; see the notes after the results.", "structure": {"cell": {"a": 7.798, "b": 7.837, "c": 8.358, "alpha": 105.03, "beta": 105.99, "gamma": 114.4}, "sites": [["Bi", "2i", 0.1109, 0.3904, 0.6978], ["Bi", "2i", 0.307, 0.0862, 0.1931], ["Cu", "2i", 0.3987, 0.6482, 0.2477], ["F", "1a", 0, 0, 0], ["F", "1g", 0, 0.5, 0.5], ["F", "2i", 0.0312, 0.1765, 0.4556], ["F", "2i", 0.0579, 0.8642, 0.2494], ["F", "2i", 0.145, 0.5888, 0.2787], ["F", "2i", 0.2354, 0.5529, 0.9865], ["F", "2i", 0.292, 0.9413, 0.9466], ["F", "2i", 0.3148, 0.3761, 0.213], ["F", "2i", 0.3538, 0.3254, 0.7887], ["F", "2i", 0.368, 0.6701, 0.7439], ["F", "2i", 0.4483, 0.2531, 0.4966], ["F", "2i", 0.4572, 0.9171, 0.2795]], "relaxed_in": "r²SCAN", "starting_structure": "a calculated one from the Alexandria database"}, "values": {"band_gap_eV": 0.0}, "ground_state": {"method": "r²SCAN", "program": "dft", "energy_above_hull_meV_per_atom": 66, "band_gap_eV": 0.0, "band_gap_with_spin_orbit_eV": 0.0, "magnetic_order": "ferromagnetic", "kind_of_order_is_decided_in_this_method": false}, "notes_on_the_results": {"notes": ["Neither spin has a gap at the Fermi level in HSE06.", "The remaining notes are on the crystal's structure and ground state.", "The crystal's relaxation began in space group Ibam with 28 atoms in the primitive cell, and didn't keep that symmetry.", "The magnetic order is undecided, since the lowest states are too close to rank with confidence."]}, "run_times": {"this_property": ["HSE06 single point with band energies, 2 runs (28 atoms, 48 k-points, bands at 10 k-points, spin-polarised): 2.1 to 3.7 min each on 32 vCPUs.", "PBEsol+U single point, 2 runs (28 atoms, 8 k-points, spin-polarised): 11 to 19 s each on 4 vCPUs.", "PBEsol+U search for the lowest filling of the orbitals (28 atoms, 8 k-points, spin-polarised, light settings): 2.4 min on 4 vCPUs (Intel Xeon).", "Together these used 3.3 vCPU-hours."]}}